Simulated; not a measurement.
{"formula": "Ag2HgSnS4", "space_group": "Pmn2_1", "property": "refractive index and optical absorption", "method": {"name": "r²SCAN+rVV10 by independent particles, moved to HSE06's gap, without excitons, local fields, phonons or spin–orbit coupling", "program": "dft", "known_error": "In our tests on 54 crystals with direct gaps over 1.2 eV, it missed the refractive index measured below the gap by 3% on average, while Abbe numbers were about a quarter too high, and absorption near the edge was often only half the measured."}, "notes": ["The onsets share the error of HSE06's gap. In our tests on 80 compounds of Cu or Ag, HSE06 missed the measured gap by 0.35 eV on average, and was usually too narrow.", "The remaining notes are on the crystal's structure and ground state.", "r²SCAN+rVV10 puts Cu's and Ag's filled d levels too high, so such a compound's gap is typically 0.6 to 1.1 eV too narrow, and can close."], "caution": "Some of these results are doubtful; see the notes after them.", "values": {"refractive_index_at_long_wavelengths": 2.68, "electronic_permittivity": 7.17, "refractive_index_at_589_nm": 2.74, "refractive_index_at_589_nm_by_polarisation": {"along a": 2.63, "along b": 2.8, "along c": 2.79}, "birefringence_at_long_wavelengths": 0.069, "birefringence_at_589_nm": 0.171, "abbe_number": null, "onset_of_direct_absorption_at_1_per_μm_eV": 1.1, "onset_above_band_gap_eV": 0.07, "onset_of_direct_absorption_at_10_per_μm_eV": 2.48, "direct_absorption_at_589_nm_per_μm": 7.8, "efficiency_of_an_ideal_solar_cell_0.5_μm_thick_by_direct_absorption_percent": 29.6}, "structure": {"cell": {"a": 8.003, "b": 7.174, "c": 6.772}, "sites": [["Ag", "4b", 0.2545, 0.1692, 0], ["Hg", "2a", 0, 0.647, 0.0154], ["Sn", "2a", 0, 0.3323, 0.5142], ["S", "2a", 0, 0.3208, 0.158], ["S", "2a", 0, 0.6474, 0.6361], ["S", "4b", 0.243, 0.1636, 0.6296]], "relaxed_in": "r²SCAN+rVV10", "starting_structure": "a calculated one from the Materials Project"}, "ground_state": {"method": "r²SCAN+rVV10", "program": "dft", "energy_above_hull_meV_per_atom": 17, "magnetic_order": "none"}, "notes_on_the_results": {"notes": ["Every transition is moved up by 0.68 eV, which makes the least direct gap 1.03 eV, as in HSE06. That is also its band gap.", "The transition across r²SCAN+rVV10's least direct gap, at Γ, is allowed: its Kane energy 2|p|²/m is 1.37 eV, as a mean over polarisations (4.1 along a, 0.00 along b and 0.00 along c).", "Some polarisation reaches 1 per μm at 1.04 eV, and at 1.23 eV all of them do, a spread of 0.19 eV. By axis, it is first reached at 1.04 eV along a, 1.23 eV along b and 1.21 eV along c.", "Up to 8 eV, the mean ε₂, smoothed, has peaks of 5.9 at 4.0 eV, 6.4 at 5.1 eV and 6.9 at 7.4 eV.", "Light of 589 nm lies above the direct gap, so the index there is the real part of a complex one, which we haven't tested and which can change fast with the wavelength. The mean index rises by 0.0174 from 656 to 486 nm, for an Abbe number of 100.2, which doesn't count, since the crystal absorbs at or near those wavelengths.", "Sunlight (AM1.5G) offers 46.5 mA/cm² above the band gap of 1.03 eV, of which a film 500 nm thick on a mirror, with no reflection at its front, absorbs 43.5. With only the radiative loss of a perfect absorber with that gap, a film's efficiency would be 29.6%. That is as uncertain as the absorption near the edge.", "The shift exceeds the gap that it corrects, so the strength of the absorption near the edge is uncertain. If p, d or f levels of Hg form a band edge, spin–orbit coupling mixes them, which can shrink the spread between polarisations."]}, "run_times": {"this_property": ["HSE06 single point with band energies (16 atoms, 54 k-points, bands at 3 k-points): 69 s on 16 vCPUs (AMD EPYC).", "r²SCAN+rVV10 single point with independent-particle optics (16 atoms, 96 k-points, 72 empty bands): 20 min on 4 vCPUs (AMD EPYC).", "r²SCAN+rVV10 single point with independent-particle optics (16 atoms, 96 k-points, 1 k-point for the optics, 21 empty bands): 24 s on 16 vCPUs (AMD EPYC).", "Together these used 1.7 vCPU-hours."]}}